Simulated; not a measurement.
{"formula": "Ba2LaAg5Se6", "space_group": "C2/m", "property": "band gap", "method": {"name": "HSE06, without phonons or spin–orbit coupling, but for the values that name the coupling", "program": "dft", "known_error": "In our tests on 80 compounds of Cu or Ag, HSE06 missed the measured gap by 0.35 eV on average, and was usually too narrow."}, "notes": ["Coordinates of k are in the reciprocal axes of the conventional cell."], "values": {"band_gap_eV": 1.96, "gap_type": "indirect", "valence_top_at": "Γ", "conduction_bottom_at": "zone-boundary point k = (1, 0, −0.5)", "least_direct_gap_eV": 2.13, "least_direct_gap_at": "Γ", "band_gap_with_spin_orbit_eV": 1.94}, "structure": {"cell": {"a": 14.328, "b": 4.417, "c": 11.49, "beta": 92.95}, "sites": [["Ag", "2a", 0, 0, 0], ["Ag", "4i", 0.0253, 0, 0.2529], ["Ag", "4i", 0.3668, 0, 0.0318], ["Ba", "4i", 0.2484, 0, 0.7136], ["La", "2d", 0, 0.5, 0.5], ["Se", "4i", 0.1366, 0, 0.449], ["Se", "4i", 0.1627, 0, 0.096], ["Se", "4i", 0.4189, 0, 0.2546]], "relaxed_in": "r²SCAN+rVV10", "starting_structure": "a calculated one, made by putting other elements into a structure from the Materials Project or the Crystallography Open Database and relaxing it with the learned potential PET-OMat"}, "ground_state": {"method": "r²SCAN+rVV10", "program": "dft", "energy_above_hull_meV_per_atom": 0, "band_gap_eV": 1.49, "magnetic_order": "none"}, "notes_on_the_results": {"notes": ["The gap with spin–orbit coupling is HSE06's, less the 0.02 eV that the coupling takes from the gap in r²SCAN on this structure."]}, "run_times": {"this_property": ["HSE06 single point with band energies (14 atoms, 48 k-points, bands at 1 k-point): 26 s on 32 vCPUs (AMD EPYC).", "r²SCAN single point, 2 runs (14 atoms): 13 s (24 k-points) and 24 s (108 k-points) on 4 vCPUs (AMD EPYC).", "r²SCAN single point with band energies (14 atoms, 24 k-points, bands at 63 k-points): 12 s on 16 vCPUs (AMD EPYC).", "r²SCAN single point with band energies (14 atoms, 24 k-points, bands at 10 k-points): 13 s on 4 vCPUs (AMD EPYC).", "r²SCAN+SOC single point with band energies (14 atoms, 24 k-points, with a search for the band edges over many further k-points): 31 s on 16 vCPUs (AMD EPYC).", "Together these used 29 vCPU-minutes.", "Of these, the runs added for a study of the band edges with spin–orbit coupling (methods run: r²SCAN, r²SCAN+SOC) used 15 vCPU-minutes.", "A calculation may also rest on runs that weren't added for it."]}}